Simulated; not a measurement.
{"formula": "Cs2Pb2UTe6", "space_group": "C2/m", "property": "refractive index and optical absorption", "method": {"name": "r²SCAN with spin–orbit coupling, by independent particles, with the shift that would give HSE06's gap without the coupling, and without excitons, local fields or phonons", "program": "dft", "known_error": "In our tests it missed 15 measured gaps of compounds of Tl, Pb or Bi by 0.4 eV on average, mostly too low, and eight refractive indices were 4% too high."}, "notes": ["Each transition is smeared by 0.1 eV, which limits how well an onset is placed.", "The remaining notes are on the crystal's structure and ground state.", "Without spin–orbit coupling, the gap in r²SCAN+rVV10 of a compound of Pb, Bi or Po can be far wider than the real one, as it is in PbTe and Bi₂Te₃.", "With spin–orbit coupling a gap in r²SCAN+rVV10 is usually too narrow, so it needn't be nearer the real one than the gap without."], "caution": "Some of these results are doubtful; see the notes after them.", "values": {"refractive_index_at_long_wavelengths": 2.88, "electronic_permittivity": 8.31, "refractive_index_at_589_nm": 3.22, "refractive_index_at_589_nm_by_polarisation": {"perpendicular to the ab plane": 2.8, "along a": 3.41, "along b": 3.43}, "birefringence_at_long_wavelengths": 0.582, "birefringence_at_589_nm": 0.625, "abbe_number": null, "onset_of_direct_absorption_at_1_per_μm_eV": 1.32, "onset_above_band_gap_eV": 0.1, "onset_of_direct_absorption_at_10_per_μm_eV": 1.81, "direct_absorption_at_589_nm_per_μm": 14, "efficiency_of_an_ideal_solar_cell_0.5_μm_thick_by_direct_absorption_percent": 30.0}, "structure": {"cell": {"a": 7.853, "b": 13.614, "c": 9.345, "beta": 108.07}, "sites": [["Cs", "4g", 0, 0.1754, 0], ["Pb", "4h", 0, 0.329, 0.5], ["U", "2c", 0, 0, 0.5], ["Te", "4i", 0.237, 0, 0.312], ["Te", "8j", 0.2259, 0.1502, 0.6941]], "relaxed_in": "r²SCAN+rVV10", "starting_structure": "a calculated one from the Alexandria database"}, "ground_state": {"method": "r²SCAN+rVV10", "program": "dft", "energy_above_hull_meV_per_atom": 97, "magnetic_order": "none"}, "notes_on_the_results": {"notes": ["Every transition is moved up by 0.78 eV, which without the coupling would make the least direct gap 1.44 eV, as in HSE06. The coupling narrows r²SCAN's least direct gap by 0.11 eV, to 0.54 eV, which the shift makes 1.32 eV. It narrows r²SCAN's band gap by 0.15 eV, and the same change turns the 1.37 eV in HSE06 into 1.22 eV.", "Some polarisation reaches 1 per μm at 1.32 eV, and at 1.71 eV all of them do, a spread of 0.38 eV. The first polarisation lies along b and the last perpendicular to the ab plane, 90° apart.", "Up to 8 eV, the mean ε₂, smoothed by 0.1 eV, has peaks of 7.8 at 2.6 eV, 8.7 at 3.4 eV and 9.9 at 5.1 eV.", "Light of 589 nm lies above the direct gap, so the index there is the real part of a complex one, which we haven't tested and which can change fast with the wavelength. The mean index doesn't rise from 656 nm to 486, where it is 3.33 and 3.21, so it has no Abbe number.", "Sunlight (AM1.5G) offers 38.9 mA/cm² above the band gap of 1.22 eV, of which a film 500 nm thick on a mirror, with no reflection at its front, absorbs 35.2 by direct transitions. With only the radiative loss of a perfect absorber with that gap, a film's efficiency would be 30.0%. That is as uncertain as the absorption near the edge.", "Without the coupling, by the same functional and shift, absorption would reach 1 per μm at 1.62 eV, which is 0.25 eV above its band gap of 1.37 eV; the spread between polarisations would be 0.14 eV; at 589 nm the absorption would be 24 per μm and the index 3.30; a film's efficiency would be 25.7%.", "With an empty 5f shell, the real absorption can begin far under HSE06's gap. UO₃'s begins about 1 eV under it (Wei et al., Chem. Sci. 16, 6744, 2025), and uranyl salts absorb from 2.5 eV (Skrodzki et al., Sci. Rep. 8, 11629, 2018), though our HSE06 gives UO₂F₂ a gap of 5.0 eV. The shift exceeds the unshifted direct gap with the coupling, so the strength of the absorption near the edge is uncertain. r²SCAN misplaces the f levels of uranium, so the transitions from or to them are unreliable.", "HSE06's own gap with the coupling is 1.05 eV, where this spectrum takes 1.22."]}, "run_times": {"this_property": ["r²SCAN single point, 2 runs (11 atoms): 13 s (3×3×3 k-mesh) and 32 s (100 k-points) on 4 vCPUs (Intel Xeon).", "r²SCAN single point with band energies, 2 runs (11 atoms, 48 k-points): 16 s (bands at 98 k-points) and 17 s (bands at 44 k-points) on 16 vCPUs (Intel Xeon).", "HSE06 single point with band energies (11 atoms, 36 k-points, bands at 3 k-points): 2.8 min on 32 vCPUs (Intel Xeon).", "r²SCAN+SOC single point with band energies (11 atoms, 40 k-points, with a search for the band edges over many further k-points): 60 s on 16 vCPUs (Intel Xeon).", "r²SCAN+SOC ground state and band symmetries (11 atoms, 4×4×4 k-mesh): 5.4 min on 16 vCPUs (Intel Xeon).", "r²SCAN+SOC single point with independent-particle optics (11 atoms, 4×4×4 k-mesh, 8×8×8 k-mesh for the optics, 182 empty bands): 53 min on 32 vCPUs (Intel Xeon).", "r²SCAN single point with independent-particle optics (11 atoms, 4×4×4 k-mesh, 8×8×8 k-mesh for the optics, 169 bands): 93 s on 16 vCPUs (Intel Xeon).", "r²SCAN single point with independent-particle optics (11 atoms, 80 k-points, 169 bands, k·p interpolation between the k-points): 4.0 min on 4 vCPUs (Intel Xeon).", "Together these used 33 vCPU-hours."]}}